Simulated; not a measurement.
{"formula": "Li6Ho(BO3)3", "space_group": "P2_1/c", "property": "point defect", "of": {"defect": "Be on B's site", "site": ["B", "4e", 0.4145, 0.6354, 0.3381]}, "method": {"name": "r²SCAN supercell at one k-point, searched from several starting structures in PBEsol, corrected for its size, and set against HSE06's band edges", "program": "VASP 6.6.1, with our DFT code for the band edges and the permittivity, and pydefect 0.10.1 for the correction", "known_error": "Twenty-four acceptors' levels were 0.26 eV from measured ones on average, and mostly too deep; formation energies were 0.5 eV off for Schottky and Frenkel pairs, nearly all in halides, and a like calculation of neutral oxygen vacancies was 0.8 eV off."}, "notes": ["Aligned by the mean electrostatic potential, HSE06's valence-band top lies 0.84 eV below r²SCAN's, and its conduction-band bottom 0.33 eV above r²SCAN's, whose gap is 5.42 eV with the supercell's settings. The 4f electrons of Ho are held in the core, so any band edge, level or trapping that they would bring is left out. Unless it is said below, a deep level stays put while those edges move, so its depth changes by that edge's shift.", "The remaining notes are on the crystal's structure and ground state.", "Ho is calculated as trivalent, with its 4f electrons held in the core, so their moment and levels are left out. Its PAW file is pslibrary's, regenerated with an added f projector that was set by agreement with VASP.", "The gap in r²SCAN is usually too narrow, but the 4f levels that are left out, above all Pr's and Tb's, can really lie inside a wide gap, and make the real one narrower still."], "caution": "Some of these results are doubtful; see the notes after them.", "values": {"host_band_gap_eV": 6.59, "stable_charges": [1, 0, -1], "transition_levels": [{"charges": "+1/0", "above_valence_band_eV": 0.5, "below_conduction_band_eV": 6.09}, {"charges": "0/-1", "above_valence_band_eV": 1.27, "below_conduction_band_eV": 5.32}], "formation_energy_with_fermi_level_at_valence_band_top_eV": {"+1": 1.71, "0": 2.21, "-1": 3.48}, "formation_energy_with_fermi_level_in_mid_gap_eV": 0.19, "growth_for_these_energies": {"favours_the_defect": "most", "chemical_potentials_from_elements_at_0_K_eV": {"Be": -4.86, "B": -5.55}, "in_equilibrium_with": ["O₂ gas at 1000 K and 1 bar", "solid HoBO₃ from the Materials Project", "solid BeO from the Materials Project", "solid Ho₂O₃ from the Materials Project"]}, "unpaired_electrons": {"+1": 0, "0": 1, "-1": 0}, "capture_of_a_carrier": {"charge_before": 0, "captures": "electron", "zero_phonon_line_eV": 5.32, "relaxation_energy_eV": 1.5, "mean_phonon_energy_meV": 79, "huang_rhys_factor": 19.0, "classical_barrier_to_nonradiative_capture_eV": 2.45, "emission_peak_if_radiative_eV": 3.83, "emission_width_at_300_K_eV": 0.85}}, "structure": {"cell": {"a": 7.144, "b": 16.285, "c": 6.611, "beta": 105.28}, "sites": [["Li", "4e", 0.0459, 0.03, 0.1705], ["Li", "4e", 0.0609, 0.7049, 0.0457], ["Li", "4e", 0.1936, 0.5347, 0.0557], ["Li", "4e", 0.2154, 0.2058, 0.8657], ["Li", "4e", 0.3643, 0.0531, 0.9166], ["Li", "4e", 0.4291, 0.0037, 0.3236], ["Ho", "4e", 0.4194, 0.6903, 0.8475], ["B", "4e", 0.0599, 0.6155, 0.6892], ["B", "4e", 0.2147, 0.1213, 0.5001], ["B", "4e", 0.4145, 0.6354, 0.3381], ["O", "4e", 0.0363, 0.0884, 0.4141], ["O", "4e", 0.0782, 0.6987, 0.7292], ["O", "4e", 0.1076, 0.0788, 0.9241], ["O", "4e", 0.2237, 0.5685, 0.7711], ["O", "4e", 0.2409, 0.2032, 0.5581], ["O", "4e", 0.3526, 0.6854, 0.1648], ["O", "4e", 0.3818, 0.0744, 0.5401], ["O", "4e", 0.4104, 0.5525, 0.3238], ["O", "4e", 0.491, 0.674, 0.5289]], "relaxed_in": "r²SCAN", "starting_structure": "a measured one from the Crystallography Open Database"}, "ground_state": {"method": "r²SCAN", "program": "our DFT code", "energy_above_hull_meV_per_atom": 2, "magnetic_order_without_4f_moments": "none"}, "notes_on_the_results": {"notes": ["Charges from +1 to −1 were calculated, in a supercell of 228 atoms whose images lie 10.9 Å apart. There, at one mean-value k-point, away from Γ, VASP relaxed eleven defect structures with PBEsol, and then, with r²SCAN, the best at each charge that the defect held. A relaxation stops, often at its first step in the second functional, once it is predicted to gain under 4 meV more in the first or 8 meV in the second, and that gain is counted. One that runs out of steps may have up to 50 meV left. The size correction (after Kumagai and Oba) uses a static permittivity of 6.9 to 9.0 by axis. Of three sites it is on the one that is lowest at a charge of −1, by 0.24 and 0.28 eV in PBEsol. Its other charges were started only there, and on another site its levels may differ.", "At a charge of −1, it has 3 O at 1.48 to 1.54 Å, where B had 3 O at 1.35 to 1.39 Å. At a charge of 0, with one unpaired electron and 79% of the atoms' spin on two O, it has 3 O at 1.48 to 1.52 Å, where B had 3 O at 1.35 to 1.39 Å. At a charge of +1, it has 3 O at 1.41 to 1.54 Å, where B had 3 O at 1.35 to 1.39 Å, and lies 0.3 Å off the site, and two O have formed a bond of 1.57 Å.", "These energies put the crystal 2 meV per atom above its competing phases of other formulas, which is within the functional's error, so it is taken as level with them, which narrows the chemical potentials' range or fixes them.", "At a charge of 0 the defect can capture an electron from the conduction-band bottom, which frees 5.32 eV. The atoms then move, by 3.4 amu^½ Å in mass-weighted distance, and give 1.50 eV to phonons, so the emission peaks at 3.83 eV. Of that relaxation, 0.36 eV is the correction for the cell's size, mostly for the ions' polarisation beyond it. The motion and its forces are only those within the cell. By the forces that set off that motion, the phonons' mean energy is 79 meV, and so the Huang–Rhys factor is 19. That makes the band 0.81 eV wide at half its height in the cold, and 0.85 eV at 300 K. The two states' parabolas cross 2.4 eV up, which is the classical barrier to capture without light. Any error in HSE06's gap passes into these energies. Stiff modes rule the phonons' mean energy, so the Huang–Rhys factor is a lower bound. The electron is taken from its band's edge, though by this method it first traps itself in this crystal, by 0.85 eV, which would lower the zero-phonon line by as much. In our tests in GaN, this method's emission peaks were 0.15 to 0.9 eV too low.", "O₂ is taken as no richer than at 1000 K and 1 bar, and all else is at 0 K. With the Fermi level less than 3.11 eV below the conduction-band bottom its energy is below zero, so it would form until it had pushed the Fermi level back.", "The level (+1/0) lies inside r²SCAN's own valence band, and would leave the gap if it moved with that edge to HSE06's. By this method, the last hole at a charge of +1 is bound hardly more deeply, if at all, than one that traps itself in the perfect crystal, which gains 0.93 eV with its self-interaction avoided. So it may belong or pass to the host, and that charge may not be stable. This Be has no valence electron left to give once the defect's charge is −1, so at +1 the further holes are on the host's atoms. Only the nearest neighbours are listed, so longer bonds may be left out. HSE06 often makes so wide a gap too narrow, by a few tenths of an eV or, in the widest, by over 2 eV, so levels may lie further from one edge or both than is given, and one just inside the true gap may be missed. The edges' error also passes into the formation energies of charged states, and of those with a shallow or localised carrier."]}, "run_times": {"this_property": ["Our DFT code, r²SCAN single point (76 atoms, 16 k-points): 13 s on 16 vCPUs (AMD EPYC).", "Our DFT code, HSE06 single point (76 atoms, 10 k-points): 3.0 min on 32 vCPUs (AMD EPYC).", "Our DFT code, r²SCAN single point with band energies (76 atoms, 24 k-points, bands at 4 k-points): 19 s on 16 vCPUs (AMD EPYC).", "Our DFT code, r²SCAN DFPT Γ-point phonons, permittivity and Born charges with their ground state (76 atoms, 16 k-points): 1.8 h on 16 vCPUs (AMD EPYC).", "pydefect, finite-size charge corrections, 12 runs: 3 to 4 s each on 4 vCPUs (AMD EPYC), summing to 46 s.", "Its runs, timed or not, include those on the perfect crystal, and any on an element, but not those behind its hull of competing phases."]}}